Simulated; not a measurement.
{"formula": "Li2O2", "space_group": "C2/m", "property": "effective masses", "method": {"name": "r²SCAN without spin–orbit coupling or phonons, as the bare bands' conductivity masses, averaged over each edge's carriers at 300 K", "program": "The DFT code and BoltzTraP2 26.3.1", "known_error": "In our tests against HSE06 with spin–orbit coupling, r²SCAN's mean masses were 8% off for the electrons of 12 semiconductors and 13% off for the holes of nine, which were mostly too light."}, "notes": ["A carrier's mass is the harmonic mean over directions.", "The distance to the next band is the least at one k-point, among the states within 0.1 eV of the edge.", "Coordinates of k are in the reciprocal axes of the conventional cell.", "The remaining notes are on the crystal's structure and ground state.", "The gap in r²SCAN is typically 20 to 30% too narrow, by our tests."], "caution": "The crystal's structure or ground state is in some doubt; see the notes after the results.", "structure": {"cell": {"a": 5.631, "b": 3.473, "c": 3.885, "beta": 112.48}, "sites": [["Li", "4i", 0.2167, 0, 0.2509], ["O", "4i", 0.1133, 0, 0.6837]], "relaxed_in": "r²SCAN", "starting_structure": "a calculated one from the Alexandria database"}, "values": {"electron_mass_mₑ": 1.1, "electron_masses_by_direction_mₑ": {"at 29° from the normal to the ab plane": 0.44, "along b": 3.8, "at 29° from a": 4.2}, "electron_density_of_states_mass_mₑ": 2.0, "effective_density_of_conduction_states_at_300_K_per_cm3": 7.1e+19, "conduction_bottom_at": "zone-boundary point k = (0, 0, 0.5)", "distance_to_the_next_conduction_band_eV": 4.17, "hole_mass_mₑ": 2.7, "hole_masses_by_direction_mₑ": {"at 14° from the normal to the ab plane": 1.4, "along b": 3.0, "at 14° from a": 17}, "hole_density_of_states_mass_mₑ": 4.2, "effective_density_of_valence_states_at_300_K_per_cm3": 2.1e+20, "valence_top_at": "zone-boundary point k = (1, 0, 0)", "distance_to_the_next_valence_band_eV": 0.65}, "ground_state": {"method": "r²SCAN", "program": "dft", "energy_above_hull_meV_per_atom": 22, "magnetic_order": "none"}, "notes_on_the_results": {"notes": ["The remaining notes are on the crystal's structure and ground state.", "The crystal lies 22 meV per atom above another structure of this formula, one from the Materials Project in space group P6_3/mmc."]}, "run_times": {"this_property": ["r²SCAN single point with band energies, 5 runs (4 atoms, 245 k-points): from 5 s to 6 s (both of those: bands at 320 k-points) on 4 vCPUs (AMD EPYC), summing to 29 s.", "BoltzTraP2, band interpolation and Boltzmann transport (4 atoms, 3 bands, 825 irreducible k-points): 26 s on 4 vCPUs (AMD EPYC).", "Together these used 3.7 vCPU-minutes."]}}